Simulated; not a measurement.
{"formula": "NaSc(SeO3)2", "space_group": "Pnma", "property": "the gap in a hybrid whose exact exchange follows the crystal's screening at every distance", "method": {"name": "a range-separated dielectric-dependent hybrid, starting from the crystal as relaxed in r²SCAN", "program": "dft", "run_in": "DD-RSH-CAM with spin–orbit coupling", "in_general": "DD-RSH-CAM (Chen et al., 2018, Phys. Rev. Materials 2, 073803) has full exact exchange at short range, and at long range a share 1/ε∞, by r²SCAN. Elements beyond Ni bring spin–orbit coupling, except beside some lanthanides. Zero-point motion is omitted. On 37 semiconductors without O or Cu, at measured cells, its mean error was 0.16 eV, and plain HSE06's 0.22. Many oxides' gaps are 0.5 to 1 eV too wide. The DFT code gives the permittivity, the screening and the levels. Our own scripts fit the range, and find the band edges, taking levels between the k-mesh's points from a like hybrid of shorter range."}, "notes": ["The DFT code calculated the crystal as relaxed in r²SCAN, with no atom moved, and made its orbitals self-consistent in the dielectric-dependent hybrid DD-RSH-CAM. Here its share of exact exchange falls from 100% at short range to 30.4% at long range, and the rest is PBE's. The share is half way down when two electrons are 0.36 Å apart."], "structure": {"cell": {"a": 12.793, "b": 5.497, "c": 8.149}, "sites": [["Na", "4c", 0.1073, 0.25, 0.0129], ["Sc", "4c", 0.4008, 0.25, 0.2008], ["Se", "4c", 0.2081, 0.25, 0.4952], ["Se", "4c", 0.4293, 0.25, 0.7826], ["O", "4c", 0.336, 0.25, 0.4383], ["O", "4c", 0.476, 0.25, 0.9766], ["O", "8d", 0.0037, 0.5131, 0.1974], ["O", "8d", 0.2102, 0.0079, 0.625]], "relaxed_in": "r²SCAN", "starting_structure": "a measured one from the Crystallography Open Database"}, "values": {"band_gap_by_DD-RSH-CAM_in_eV": 7.14, "excess_of_the_least_direct_gap_over_the_band_gap_by_DD-RSH-CAM_in_eV": 0, "electronic_permittivity_by_r²SCAN": 3.29, "inverse_range_of_the_screening_in_Å⁻¹": 1.32}, "notes_on_the_results": {"notes": ["The share at long range is the inverse of the electronic permittivity, which by perturbation theory in r²SCAN is 3.29, the mean of the principal values 3.10, 3.23 and 3.52.", "The inverse range, μ = 1.32 Å⁻¹, is fitted to the screening, as calculated at 1300 wavevectors in the random-phase approximation on r²SCAN's bands.", "Band gap in DD-RSH-CAM, with spin–orbit coupling: 7.14 eV, direct, at Γ. Without the coupling the band gap is 7.15 eV. The change that the coupling makes was found on a coarser k-mesh."]}, "run_times": {"this_calculation": ["r²SCAN DFPT permittivity and Born charges with their ground state (40 atoms, 24 k-points, further k-points of its own for the field's response): 27 s on 16 vCPUs (AMD EPYC).", "RPA@r²SCAN dielectric matrix at one q-point with its ground state (40 atoms, 2 k-points, 2,391 empty bands, 100 eV screening cutoff): 2.2 min on 16 vCPUs (AMD EPYC).", "DD-RSH-CAM single point (40 atoms, 18 k-points): 3.0 min on 32 vCPUs (AMD EPYC).", "DD-RSH-CAM single point (40 atoms, 8 k-points): 2.9 min on 16 vCPUs (AMD EPYC).", "DD-RSH-CAM's screened stand-in single point with band energies (40 atoms, 18 k-points, bands at 6 k-points): 5.0 min on 32 vCPUs (AMD EPYC).", "DD-RSH-CAM's screened stand-in single point with band energies (40 atoms, 8 k-points, bands at 4 k-points): 3.3 min on 16 vCPUs (AMD EPYC).", "r²SCAN+SOC single point with band energies (40 atoms, 12 k-points, with a search for the band edges over many further k-points): 20 s on 16 vCPUs (AMD EPYC).", "DD-RSH-CAM+SOC single point (40 atoms, 8 k-points): 16 min on 32 vCPUs (Intel Xeon).", "Together these used 15 vCPU-hours."]}}